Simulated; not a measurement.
{"formula": "Rh9Ir2Pd", "space_group": "P4/mmm", "property": "Mössbauer parameters", "of": {"nucleus": "193Ir"}, "method": {"name": "r²SCAN", "program": "dft", "known_error": "These runs use's own PAW data, which differ from the ground state's."}, "notes": ["Spin–orbit coupling is left out, which can move the gradients at and beside Ir. In our tests it moved some heavy elements' by next to nothing, and Bi's in Bi₂Se₃ by over half."], "caution": "Some of these results are doubtful; see the notes after them.", "values": {"sites": {"Ir": {"isomer_shift_mm_per_s": 0.74, "quadrupole_splitting_mm_per_s": -0.21}}}, "structure": {"cell": {"a": 3.813, "c": 11.462}, "sites": [["Rh", "1a", 0, 0, 0], ["Rh", "2e", 0, 0.5, 0.5], ["Rh", "2g", 0, 0, 0.3352], ["Rh", "4i", 0, 0.5, 0.1702], ["Ir", "2h", 0.5, 0.5, 0.3311], ["Pd", "1c", 0.5, 0.5, 0]], "relaxed_in": "r²SCAN", "starting_structure": "a calculated one from the Alexandria database"}, "ground_state": {"method": "r²SCAN", "program": "dft", "energy_above_hull_meV_per_atom": 26, "magnetic_order": "none"}, "notes_on_the_results": {"notes": ["The parameters are for atoms at rest. Velocities are for the γ ray of 73 keV. The splitting has the sign of eQVzz, for the ground level's tabulated quadrupole moment Q of +751 mb (Stone, IAEA, INDC(NDS)-0833, 2021).", "At Ir, a coarser mesh of k-points changes the quadrupole splitting by 0.06 mm/s.", "So its gradient, in 10²¹ V/m², isn't given as a value: Vzz = −1.36 along c and η = 0.", "By Löwdin's projections in the DFT code, Ir's d orbitals hold 7.80 electrons, and dxy + dx²−y² − (dxz + dyz)/2 − dz² is 0.00, with z along the axis of Vzz. These counts move charge from anions to cations, so they compare only between sites with like neighbours, and to about 0.03 electron. A positive imbalance makes Vzz more positive, but uneven p orbitals, which aren't counted, often outweigh it.", "The isomer shift is against Ir metal, from the density at the nucleus by a straight line that is fitted to the measured shifts of 7 sites. So few sites make the known error itself unsure, and five of them are complex ions, which we calculated in salts of our own choice."]}, "run_times": {"this_property": ["r²SCAN single point with electric field gradients (12 atoms, 1,152 k-points): 91 s on 4 vCPUs (Intel Xeon).", "r²SCAN single point with electric field gradients on a coarser k-mesh as a check (12 atoms, 486 k-points): 15 s on 4 vCPUs (Intel Xeon).", "r²SCAN single point (12 atoms, 486 k-points): 56 s on 4 vCPUs (Intel Xeon).", "Together these used 11 vCPU-minutes."]}}